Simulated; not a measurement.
{"film": "amorphous InGaZnO₄ (cooled at 270 K/ps)", "defect": "an added water molecule", "series": "Water molecules in amorphous InGaZnO₄ (cooled at 270 K/ps), from site to site", "method": "Plane-wave PAW DFT in our DFT code, at the one k-point (¼, ¼, ¼) and at the film's own fixed lattice. r²SCAN found the structures, with the middle of a smooth cutoff at 330 eV in the searches and then at 540 eV. HSE06, DD-PBE0 and HISS are single points at those structures, at 510 eV. DD-PBE0 has 1/ε∞ = 0.279 of exact exchange, by the film's calculated ε∞, and HISS is a double range-separated hybrid. An even number of electrons was relaxed without spin, and then tested for a lower magnetic state in r²SCAN, but not in the hybrids. \"HSE06, relaxed\" is no single point, but has each structure converged again in HSE06. At each charge DFT relaxed starting structures about the site. Where a first round of those gave a form of the wanted sort, with an even number of electrons, a learned potential proposed more. The lowest form of that sort was taken, which needn't be the lowest in the cell. Where hops were searched, it then settled, step by step, into any lower minimum that it reaches with its charge kept, either over less than 0.2 eV or, if that minimum is no hop away, by a way no higher than its lowest hop. The film wasn't annealed about it. Only the neutral molecule was searched, whole or split into two hydroxyls. For those, each H in turn was also tried on every O within 6 Å of the chosen one, so they needn't be neighbours. The first starts lay within about 3.5 Å of the chosen O, and were followed wherever they relaxed to. No dispersion correction was added, which would lower a molecule's energy in the film. Its turning and rattling are treated as harmonic vibrations, which is crude in a wide void. A formation energy counts from the free molecule at rest. The edges are from a 2×2×2 mesh through Γ. Electrons that spread over more than a quarter of the atoms are the band's, and give no value. Atoms' charges and spins, lengths and harmonic wavenumbers are r²SCAN's, the last with all but the defect's own atoms held. A free energy adds the ideal gases, those atoms' modes and an O₂'s spin states, less the chosen O's three modes for each O of the film that those atoms include or replace, and no other change in the film's vibrations or edges. To see whether the glass itself had relaxed, each of r²SCAN's forms was undone and relaxed, which can miss a gain. A form one hop away wasn't, and may include one. It's the end of a hop that was recorded, and others may end lower. In, Ga and Zn count as bonded to O, F or N within 2.65, 2.35 and 2.5 Å, and to Cl within 0.35 more. Two anions are bonded within 2.1 Å, or 2.3 with Cl. A metal's count of O leaves out an added O₂. Its bond to O is broken or made if it passes that length by 0.15 Å on both sides. Coordinates are in Å from the middle of the defect's anions, or from the O that has most of a lone hole, as are a form's distances to the chosen site and to other forms. The film's change leaves out any atom that is added or taken out, with its bonds.", "film's_making": "The film is modelled by 8 cubic, periodic and stoichiometric cells of 168 atoms, with no surface and no hydrogen of their own. A learned potential cooled each from a melt, at 270 K/ps from 1,900 to 700 K, at no pressure. r²SCAN relaxed the cells to zero pressure, though a cube keeps a shear stress of about 1 GPa, and aged them: it put a vacancy (neutral, and +2) or a proton at each O, or a hydride beside each metal atom, relaxed, undid that and relaxed again, and kept any form that was over 0.04 eV lower with no O–O or metal–metal bond. A wider search can still find lower ones. A sputtered or ALD film isn't made so, and its structure may differ.", "known_errors": "At 30 sites of ten such defects in three compositions, r²SCAN's search was repeated with up to twice the starts and other random shakes. Of their 55 forms, 51 kept their energy within 0.05 eV. The other four differed by 0.3 to 0.5 eV (20 to 35% of r²SCAN's mean gap), two each way, so a search can miss a lower form. In cells four times as large, relaxed again in r²SCAN at the lower cutoff and with no new search, 55 formation energies moved by 0.13 eV, and 39 levels by 0.12 (root mean squares; both about 9% of that gap). Those of charged added O, of two holes and of two trapped electrons moved by up to 0.5. At the same structures, 16 r²SCAN levels differed in VASP by 0.04 eV, and 47 formation energies by 0.08 (root mean squares; 3 and 6% of that gap).", "lab_check": "No energy or level of this defect in an amorphous film was compared with a measurement, so those and their trends with composition are unchecked. In crystals, the enthalpies of making Zn(OH)₂, GaOOH and In(OH)₃ from their metals' oxides and water vapour were compared with measured ones, at 298 K and with r²SCAN's harmonic modes. HSE06's were 20% off (0.14 eV for each H₂O; a root mean square), within our bar of 0.2 eV, DD-PBE0's 19%, HISS's 18% and r²SCAN's 6%. HSE06's changes between metals were off by 97% of the measured changes (0.2 eV), which misses our bar of 50%, mostly as it binds GaOOH's water too weakly. The other hybrids' were about as far off, and r²SCAN's by 25%.", "cell": {"atoms": "In24 Ga24 Zn24 O96", "side_Å": 13.06, "film's_density_g/cm³": 5.75}, "site": "cell 1, site 74, an O that was chosen beside its cell's widest void, though its defect then led to a lower form of the cell", "cell's_gap_eV": {"r²SCAN": 1.49, "HSE06": 2.62, "DD-PBE0": 3.6, "HISS": 3.55, "HSE06, relaxed": 2.66}, "charges": [{"charge": "0", "starting_structures": "172", "it_is": "two hydroxyls", "its_anions": [{"atom": "O", "its_metals_(and_how_many_O_each_has)": "Ga at 1.85 Å (4 O), In at 2.09 Å (4 O)", "Bader_charge_e": -1.31}, {"atom": "O", "its_metals_(and_how_many_O_each_has)": "Zn at 1.96 Å (4 O), Zn at 2.01 Å (4 O), Zn at 2.15 Å (4 O)", "Bader_charge_e": -1.25}], "hydrogen": [{"nearest_O_Å": 1.016, "next_O_Å": 1.58, "between_those_O_Å": 2.59, "nearest_O's_metals": "Ga at 1.85 Å (4 O), In at 2.09 Å (4 O)", "other_H_Å": 6.497, "Bader_charge_e": 0.66}, {"nearest_O_Å": 0.971, "next_O_Å": 2.41, "between_those_O_Å": 2.98, "nearest_O's_metals": "Zn at 1.96 Å (4 O), Zn at 2.01 Å (4 O), Zn at 2.15 Å (4 O)", "other_H_Å": 6.497, "Bader_charge_e": 0.6}], "from_the_chosen_site_Å": 5.87, "film's_change": {"furthest_move": "Ga by 1.32 Å", "move_over_0.5_Å": "2 Ga, 3 Zn and 2 O", "bonds_broken": "2 Ga–O and 4 Zn–O", "bonds_made": "1 Zn–O"}, "atoms_within_3.5_Å_xyz": "O -1.00 0.90 -0.12; In 0.93 1.29 0.40; Zn -1.58 -0.86 -0.73; O 1.23 -0.35 1.57; Zn -0.34 -1.25 2.11; O -0.58 -2.24 -1.57; O 2.14 1.25 -1.31; O -2.14 -1.25 1.31; H 2.80 0.49 -1.38; In -2.80 2.01 -0.21", "its_own_atoms'_wavenumbers_cm⁻¹": [3667, 2714, 1228, 935, 924, 720, 570, 462, 459, 344, 301, 162], "formation_energy_eV": {"r²SCAN": -2.05, "HSE06": -1.84, "DD-PBE0": -1.89, "HISS": -2.09, "HSE06, relaxed": -1.84}, "to_add_for_a_free_energy_eV": {"against": "0.01 bar of H₂O"}, "lowest_form_of_the_other_sort": {"it_is": "a whole molecule", "its_anions": [{"atom": "O", "its_metals_(and_how_many_O_each_has)": "In at 2.34 Å (7 O)", "Bader_charge_e": -1.26}], "hydrogen": [{"nearest_O_Å": 0.987, "next_O_Å": 1.76, "between_those_O_Å": 2.74, "nearest_O's_metals": "In at 2.34 Å (7 O)", "other_H_Å": 1.595, "Bader_charge_e": 0.62}, {"nearest_O_Å": 1.001, "next_O_Å": 1.65, "between_those_O_Å": 2.63, "nearest_O's_metals": "In at 2.34 Å (7 O)", "other_H_Å": 1.595, "Bader_charge_e": 0.63}], "from_the_chosen_site_Å": 3.26, "film's_change": {"furthest_move": "O by 0.25 Å"}, "its_own_atoms'_wavenumbers_cm⁻¹": [3282, 3002, 1677, 954, 906, 795, 276, 255, 206], "formation_energy_eV": {"r²SCAN": -0.81, "HSE06": -0.51, "DD-PBE0": -0.53, "HISS": -0.59, "HSE06, relaxed": -0.51}, "to_add_for_a_free_energy_eV": {"against": "0.01 bar of H₂O"}}}], "two_hydroxyls_over_the_whole_molecule_eV": {"r²SCAN": -1.24, "HSE06": -1.34, "DD-PBE0": -1.36, "HISS": -1.51, "HSE06, relaxed": -1.33}, "notes": ["Adding this defect and undoing it lowered the cell by 0.89 eV in r²SCAN, so the search began again from the lower cell, in which the chosen O may have moved, and all values are counted from that."], "note_on_the_runs": "A run of rough relaxations has up to four, with the time of all and the steps of the longest.", "run_times": ["rough r²SCAN relaxations of a search, in our DFT code, 93 runs (168 to 171 atoms): 140 to 2,202 s each on 4 vCPUs (AMD EPYC, Intel Xeon).", "relaxations with a learned potential, and not DFT, 2 runs (171 atoms): 6 to 8 s each on one shared H100.", "r²SCAN relaxation and single point, in our DFT code, 3 runs (168 to 171 atoms): 177 to 253 s each on 8 vCPUs (AMD EPYC, Intel Xeon).", "single points in HSE06, DD-PBE0, HISS, with the search for lower states, in our DFT code, 3 runs (168 to 171 atoms): 42 to 64 s each on one H100.", "HSE06 relaxation and single point, in our DFT code, 3 runs (168 to 171 atoms): 22 to 29 s each on one H100.", "r²SCAN force constants by finite differences, in our DFT code, 3 runs (168 to 171 atoms): 207 to 1,219 s each on 8 vCPUs (AMD EPYC, Intel Xeon).", "the molecule H₂O in each method, with its modes, in our DFT code (3 atoms): 603 s on 8 vCPUs (Intel Xeon).", "rough r²SCAN relaxations of a search, in our DFT code (168 atoms): 43 s on 8 vCPUs (AMD EPYC).", "single points in r²SCAN, HSE06, DD-PBE0, HISS, with the search for lower states, in our DFT code (168 atoms): 132 s on one H100.", "single points in HSE06, with the search for lower states, in our DFT code (168 atoms): 42 s on one H100.", "r²SCAN relaxation and single point, in our DFT code (168 atoms): 14 s on one H100."]}